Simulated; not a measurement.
{"formula": "C9H13NO3S2", "space_group": "Pmn2_1", "property": "effective masses", "method": {"name": "r²SCAN+rVV10 without spin–orbit coupling or phonons, as the bare bands' conductivity masses, averaged over each edge's carriers at 300 K", "program": "The DFT code and BoltzTraP2 26.3.1"}, "notes": ["A carrier's mass is the harmonic mean over directions.", "The distance to the next band is the least at one k-point, among the states within 0.1 eV of the edge.", "A density-of-states mass gives the effective density of states at 300 K, and can lie under the conductivity mass where a band isn't parabolic.", "Coordinates of k are in the reciprocal axes of the conventional cell.", "The remaining notes are on the crystal's structure and ground state.", "In a crystal of molecules, the gap in r²SCAN+rVV10 was typically 35 to 45% narrower than by G₀W₀ in our tests."], "caution": "Some of these results are doubtful; see the notes after them.", "structure": {"cell": {"a": 8.968, "b": 5.531, "c": 10.349}, "sites": [["C", "2a", 0, 0.0573, 0], ["C", "2a", 0, 0.3438, 0.2202], ["C", "2a", 0, 0.7562, 0.3026], ["C", "4b", 0.134, 0.1328, 0.0547], ["C", "4b", 0.1349, 0.2769, 0.1646], ["C", "4b", 0.1347, 0.4453, 0.4222], ["H", "2a", 0, 0.8601, 0.392], ["H", "4b", 0.1006, 0.7909, 0.247], ["H", "4b", 0.1185, 0.5432, 0.5121], ["H", "4b", 0.1405, 0.2525, 0.4415], ["H", "4b", 0.2341, 0.5095, 0.3731], ["H", "4b", 0.2408, 0.33, 0.2058], ["H", "4b", 0.2394, 0.0749, 0.0144], ["O", "2a", 0, 0.9449, 0.602], ["O", "4b", 0.136, 0.2518, 0.7255], ["N", "2a", 0, 0.4936, 0.3401], ["S", "2a", 0, 0.1103, 0.7125], ["S", "2a", 0, 0.8545, 0.8677]], "relaxed_in": "r²SCAN+rVV10", "starting_structure": "a measured one from the Crystallography Open Database"}, "values": {"electron_mass_mₑ": 2.6, "electron_masses_by_direction_mₑ": {"along c": 1.4, "along a": 3.5, "along b": 7.5}, "electron_density_of_states_mass_mₑ": 2.9, "effective_density_of_conduction_states_at_300_K_per_cm3": 1.2e+20, "conduction_bottom_at": "zone-boundary point k = (0, 0.5, 0)", "distance_to_the_next_conduction_band_eV": 0.05, "hole_mass_mₑ": 13, "hole_masses_by_direction_mₑ": {"along a": 8.5, "along c": 12, "along b": 26}, "hole_density_of_states_mass_mₑ": 9.5, "effective_density_of_valence_states_at_300_K_per_cm3": 7.3e+20, "valence_top_at": "zone-boundary point k = (0, 0.5, 0)", "distance_to_the_next_valence_band_eV": 0.0}, "ground_state": {"method": "r²SCAN+rVV10", "program": "dft", "energy_above_hull_meV_per_atom": 193, "magnetic_order": "none"}, "notes_on_the_results": {"on_the_method": {"known_error": "We have no test on crystals of molecules or on bands as narrow as its holes', whose masses depend strongly on the functional, and whose real carriers often hop as small polarons."}}, "run_times": {"this_property": ["r²SCAN+rVV10 single point with band energies, 5 runs (56 atoms, 24 k-points): from 21 s (bands at 28 k-points) to 81 s (bands at 320 k-points) on 16 vCPUs (AMD EPYC), summing to 4.8 min.", "BoltzTraP2, band interpolation and Boltzmann transport (56 atoms, 4 bands, 329 irreducible k-points): 2 s on 4 vCPUs (AMD EPYC).", "Together these used 77 vCPU-minutes."]}}